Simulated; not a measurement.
{"formula": "LaPO4", "space_group": "P2_1/c", "property": "the electronic and static permittivities, Born charges and optical vibrations at Γ", "method": {"name": "the dielectric response, starting from the crystal as relaxed in PBEsol", "program": "our DFT code", "run_in": "PBEsol", "as_run": ["Our DFT code calculated the response to a field and the vibrations at Γ by perturbation theory in PBEsol, for the relaxed crystal."], "by_quantity": ["birefringence: PBEsol, of the electrons alone, at long wavelengths; in size", "refractive index: PBEsol, of the electrons alone, at long wavelengths"], "in_general": "Perturbation theory gives the electronic permittivity and, except in most magnets, the Born charges. Where it can't take the ground state's functional, another stands in. Harmonic vibrations give the ions' part. Against measurements, r²SCAN's electronic permittivity was typically 5% off (HSE06's 2%), at worst 31% high or 66% low, and the top frequency 3%. Across 120 crystals, r²SCAN's static permittivity was typically 4% off below 20, and 21% above. Our DFT code gives the electrons' response and force constants. A repeat uses VASP. Our own scripts take slopes where runs give only forces or Berry phases, impose symmetry and sum rules, find the modes, and apply Gonze and Lee's formulas."}, "notes": ["Our DFT code calculated the response to a field and the vibrations at Γ by perturbation theory in PBEsol, for the relaxed crystal."], "structure": {"cell": {"a": 6.466, "b": 7.065, "c": 8.243, "beta": 126.23}, "sites": [["La", "4e", 0.182, 0.1595, 0.2829], ["P", "4e", 0.3075, 0.6636, 0.1952], ["O", "4e", 0.1143, 0.6685, 0.6183], ["O", "4e", 0.1939, 0.5061, 0.251], ["O", "4e", 0.3313, 0.607, 0.0253], ["O", "4e", 0.4162, 0.2153, 0.1278]], "relaxed_in": "PBEsol", "starting_structure": "a measured one from the Crystallography Open Database"}, "values": {"electronic_permittivity": 3.63, "static_permittivity": 12.7, "refractive_index": 1.904, "birefringence": 0.064, "lowest_optical_vibration_at_Γ_in_cm⁻¹": 85, "highest_vibration_at_Γ_without_the_longitudinal_shift_in_cm⁻¹": 1062, "highest_vibration_at_Γ_with_the_longitudinal_shift_in_cm⁻¹": 1137}, "notes_on_the_results": {"notes": ["Electronic permittivity ε∞, with the ions held: 3.54 along b, and from 3.55 to 3.79 in the plane of a and c, with a mean of 3.63. Well below the gap and above the vibrations, the mean gives a refractive index of 1.904, and the birefringence is 0.064.", "Born charges in e, as means over directions: La +4.31, P +3.61 (principal values +3.27, +3.37 and +4.19), O1 −2.00 (principal values −2.63, −1.80 and −1.56), O2 −1.99 (principal values −2.96, −1.99 and −1.02), O3 −1.98 (principal values −2.79, −1.90 and −1.23), O4 −1.95 (principal values −2.85, −2.02 and −0.99).", "Static permittivity, with the ions free and the cell held: 11.9 along b, and from 12.5 to 13.8 in the plane of a and c, with a mean of 12.7. Of the 9.11 that the ions add to the mean, 1.73 comes from the vibration at 197 cm⁻¹ (kinetic energy 48% O and 45% La), 1.17 from that at 170 cm⁻¹ (72% O and 19% La) and 1.14 from that at 145 cm⁻¹ (74% O and 16% La). The lowest vibration that adds 0.1 or more is at 88 cm⁻¹ (80% La and 16% O), and adds 0.20. The polar vibrations' mean frequency, weighted by what each adds and taken over inverse squares, is 175 cm⁻¹.", "Optical vibrations at Γ, without the longitudinal shift, run from 85 to 1062 cm⁻¹, and number 69. The lowest one's kinetic energy is 79% La and 15% O, and the highest one's 58% O and 42% P. With the field that a long polar wave brings, the highest frequency in any direction is 1137 cm⁻¹."]}, "run_times": {"this_calculation": ["Our DFT code, PBEsol DFPT Γ-point phonons, permittivity and Born charges with their ground state (24 atoms, 36 k-points): 4.9 min on 16 vCPUs (Intel Xeon)."]}}